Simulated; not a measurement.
{"formula": "Ta6Cr5Mn", "space_group": "Immm", "property": "relaxed structure and formation energy", "method": {"name": "r²SCAN", "program": "our DFT code", "known_error": "On magnetic metals in our tests, it missed measured formation enthalpies by 0.08 eV per atom and volumes by 2% on average. Its competing phases and elements may have used any of our builds. Put on one zero, their energies agreed within 0.13 meV per atom in nine of ten, but about one magnetic run in fifty ended in another state."}, "notes": ["A learned potential took the relaxation's first steps, and DFT finished it. No distortion of lower symmetry was looked for, except any that an order of spins or orbitals brings, so the crystal may be unstable against one.", "The values with spin–orbit coupling rest on a further run, with no atom moved and the spins started along c. All the others leave it out. In our tests on six compounds, our DFT code and VASP differed by 0.01 eV per atom on average in the coupling's effect on the formation energy.", "The hull is built from a list of measured and predicted phases of these elements, in the same method. Most of those were relaxed by a learned potential and then loosely by DFT, which in a few left the potential's cell as it was.", "In our tests the cohesive energies of 22 transition metals missed by 0.4 eV per atom on average, and a compound carries its elements' errors in proportion.", "The states at the Fermi level are averaged over about 0.1 eV.", "A label such as Ta1 counts that element's sites, in the structure's order.", "The formation energy is relative to bcc Ta, antiferromagnetic bcc Cr and antiferromagnetic δ-Mn (lower in r²SCAN than its usual form).", "Our list of phases has no other structure of this formula, so none was compared.", "r²SCAN puts the magnetic metals Cr, Fe and Co too low in energy beside many of their compounds, so one that has been made can seem unstable, most of all where that element is among its competing phases. In our tests, the formation energies of CoSb, Co₂P, Zr₂Co, HfCo₂, FeGe, FeSi and Cr₃Si lay about 0.1 to 0.2 eV per atom above measured ones, but those of Pt's alloys with Cr or Fe (CrPt₃, FePt, FePt₃ and Fe₃Pt) lay about as far below.", "r²SCAN can give a metal moments that are too large, or that the real one lacks, and can choose the wrong order."], "structure": {"cell": {"a": 4.37, "b": 6.176, "c": 13.101}, "sites": [["Ta", "4g", 0, 0.2524, 0], ["Ta", "8l", 0, 0.2489, 0.3342], ["Cr", "2b", 0, 0.5, 0.5], ["Cr", "4i", 0, 0, 0.1659], ["Cr", "4j", 0.5, 0, 0.3323], ["Mn", "2c", 0.5, 0.5, 0]], "relaxed_in": "r²SCAN", "before_relaxation": {"source": "a calculated one from the Alexandria database", "space_group": "Immm", "cell": {"a": 4.362, "b": 6.183, "c": 13.157}, "sites": [["Ta", "4g", 0, 0.251, 0], ["Ta", "8l", 0, 0.2495, 0.3339], ["Cr", "2b", 0, 0.5, 0.5], ["Cr", "4i", 0, 0, 0.1663], ["Cr", "4j", 0.5, 0, 0.3333], ["Mn", "2c", 0.5, 0.5, 0]]}}, "values": {"formation_energy_eV_per_atom": 0.048, "energy_above_hull_meV_per_atom": 74, "cohesive_energy_eV_per_atom": 5.65, "band_gap_eV": 0.0, "states_at_fermi_level_per_eV_per_atom": 0.74, "unenhanced_sommerfeld_coefficient_mJ_per_K2_per_mol_of_atoms": 1.75, "density_g_per_cm3": 13.15, "volume_Å3_per_atom": 14.73, "magnetic_order": "ferromagnetic", "kind_of_order_is_decided_in_this_method": true, "net_moment_μB_per_formula_unit": 3.95, "formation_energy_with_spin_orbit_eV_per_atom": 0.036, "band_gap_with_spin_orbit_eV": 0.0, "states_at_fermi_level_with_spin_orbit_per_eV_per_atom": 0.72, "dimensions_of_bonding": 3, "is_polar": false, "nearest_neighbours_Å": {"Ta–Mn": 2.66, "Ta–Cr": 2.67}, "neighbours": {"Ta1": "2 Mn at 2.67 Å, 6 Cr at 2.68 Å and 6 Ta (1 at 3.06, 4 at 3.08 and 1 at 3.12 Å)", "Ta2": "1 Mn at 2.66 Å, 7 Cr (3 at 2.67, 3 at 2.68 and 1 at 2.69 Å) and 6 Ta at 3.07 to 3.11 Å", "Cr1": "8 Ta (4 at 2.67 and 4 at 2.68 Å), 4 Cr at 3.08 Å and 2 Mn at 3.09 Å", "Cr2": "8 Ta (6 at 2.68 and 2 at 2.69 Å) and 6 Cr (2 at 3.08 and 4 at 3.09 Å)", "Cr3": "8 Ta (4 at 2.67 and 4 at 2.68 Å), 4 Cr at 3.09 Å and 2 Mn at 3.10 Å", "Mn": "8 Ta (4 at 2.66 and 4 at 2.67 Å) and 6 Cr (2 at 3.09 and 4 at 3.10 Å)"}, "lowest_mixture_of_other_formulas": [{"formula": "Ta", "space_group": "P-42_1m", "share_of_atoms": 0.417, "formation_energy_eV_per_atom": -0.01, "lies_below_the_elements_reference": true, "structure_is_from": "the Materials Project"}, {"formula": "Cr", "share_of_atoms": 0.417}, {"formula": "TaMn", "space_group": "Pm-3m", "share_of_atoms": 0.167, "formation_energy_eV_per_atom": -0.131, "structure_is_by_analogy": true}], "energy_above_that_mixture_meV_per_atom": 74}, "run_times": {"relaxation_and_ground_state": ["The learned potential PET-OMat, first guess at the structure, which DFT may not use (12 atoms): 9 s on 4 vCPUs (AMD EPYC).", "Our DFT code, r²SCAN single point, 16 runs (12 atoms): from 10 s (200 k-points, light settings) to 68 s (200 k-points, spin-polarised, light settings) on 4 vCPUs, summing to 7.3 min.", "Our DFT code, r²SCAN single point, 23 runs (spin-polarised): from 8 s (12 atoms, 240 k-points, light settings) to 2.5 min (24 atoms, 120 k-points, light settings) on 16 vCPUs, summing to 19 min.", "Our DFT code, r²SCAN relaxation, 6 runs (spin-polarised): from 25 s (12 atoms, 240 k-points, 5 steps) to 2.2 min (24 atoms, 96 k-points, 11 steps) on 16 vCPUs (AMD EPYC), summing to 7.6 min.", "Our DFT code, r²SCAN single point (12 atoms, 160 k-points, spin-polarised, light settings): 75 s on 4 vCPUs (AMD EPYC).", "Our DFT code, r²SCAN single point with band energies (12 atoms, 480 k-points, bands at 220 k-points, spin-polarised): 31 s on 16 vCPUs (AMD EPYC).", "Our DFT code, r²SCAN single point with density of states (12 atoms, 135 k-points, 1,080-point k-mesh for the density of states, spin-polarised): 18 s on 16 vCPUs (AMD EPYC).", "Our DFT code, r²SCAN+SOC single point with density of states (12 atoms, 135 k-points, 1,080-point k-mesh for the density of states): 72 s on 16 vCPUs (AMD EPYC).", "Together these used 8.3 vCPU-hours."]}}